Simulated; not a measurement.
{"title": "The residual resistivity of Al (fcc) with Zn on sites of Al, 5.8 for each 100 of all its sites", "composition, at.%": {"Al": 94.2, "Zn": 5.8}, "the perfect crystal": "Al (fcc), Fm-3m (225)", "series": ["The residual resistivity of Al (fcc) with Zn on sites of Al", "The residual resistivity of Al (fcc) with defects, about 6 for each 100 of all the crystal's sites", "The residual resistivity of metals with Zn on sites of the host, about 6 for each 100 of all the crystal's sites"], "method": "The Kubo–Greenwood formula, summed by our own script on the levels and velocities of plane-wave PAW DFT in VASP 6.6.1, in r²SCAN, PBEsol and LDA, all on structures that PBEsol relaxed at 400 eV on 2×2×2 k-points. Each method has one self-consistent run on each cell, on 8 other inequivalent k-points, at 400 eV, with a Gaussian smearing of 0.1 eV and the PBE PAW datasets Al and Zn. The runs have no spin, and no moments were tried. A periodic cell conducts perfectly by itself, so each one's conductivity, as a mean over directions, was summed with an added scattering rate η of 0.1 to 0.5 eV (a Lorentzian's half width), and fitted to 1/(ρ + aη) + cη. The result is the cells' mean ρ, and the extrapolation is our own. The atoms are at rest, so it leaves out phonons, as well as grain boundaries, surfaces, spin–orbit coupling and localisation beyond the cell.", "structures found by": "Three supercells of different shapes each had 208 Al sites. In each, 12 random Al atoms were replaced by Zn. Each cell was shaken and relaxed on the learned potential PET-MAD, and PBEsol then relaxed its atoms and its cell. The disorder is frozen in, and wasn't annealed. We didn't calculate whether the crystal would hold so much, or would hold it in this form, so a real film may instead have other defects, clusters or a second phase.", "our tests": "We compared about 680 of our results with about 3 defects for each 100 sites, in PBEsol, with the dilute limit by another method and program, which they needn't match exactly. In hosts with ample carriers, about 530 defects with no spin gave a median of 0.99 times that limit, with four fifths between 0.78 and 1.22 times, and all between 0.3 and 2.5. Another 70 weak scatterers, whose limit is under 5 µΩ·cm, gave 0.8 to 2.3 times, and 34 that were run with spin 0.2 to 1.9. In semimetals and other hosts with few carriers, 46 gave 0.1 to 3.3 times. That leaves out the cases that we call unresolved and ten whose guests lay in another place, and no larger amount was compared. The functionals share these errors, so their spread is no bound on them.", "lab check": "This method narrowly passed its lab check on crystals. r²SCAN (or PBEsol, for three with moments) was off by a factor of 1.32 on average, where our limit for passing is 1.35, against the measured residual resistivities of 21 crystals with 2 to 26% of vacancies or solutes. It gave 0.6 to 1.3 times the measured value, but 3.5 times for one nitride whose perfect crystal is unstable. It put in the right order all ten pairs that differ only in amount, and whose measured values differ by over 20%. None had interstitials or exchanged atoms, and none was of NiAl, TiN, Ru, Mo, Rh or Ir.", "doubts": ["Some of these results are doubtful; see the notes after them."], "results": {"r²SCAN": {"the residual resistivity, in µΩ·cm": 1.2, "the same from each cell alone, µΩ·cm": [1.4, 1.2, 1.1], "the same from η of 0.2 to 0.6 eV, µΩ·cm": 1.5, "the same for the perfect crystal, which should give zero, µΩ·cm": 0.0, "states at the Fermi level, per eV and atom": 0.36, "the perfect crystal's states there": 0.41}, "PBEsol": {"the residual resistivity, in µΩ·cm": 1.2, "the same from each cell alone, µΩ·cm": [1.4, 1.1, 1.0], "the same from η of 0.2 to 0.6 eV, µΩ·cm": 1.4, "the same for the perfect crystal, which should give zero, µΩ·cm": 0.1, "states at the Fermi level, per eV and atom": 0.4, "the perfect crystal's states there": 0.43}, "LDA": {"the residual resistivity, in µΩ·cm": 1.1, "the same from each cell alone, µΩ·cm": [1.3, 1.1, 0.98], "the same from η of 0.2 to 0.6 eV, µΩ·cm": 1.4, "the same for the perfect crystal, which should give zero, µΩ·cm": 0.1, "states at the Fermi level, per eV and atom": 0.4, "the perfect crystal's states there": 0.42}}, "the methods' range, as % of their mean": 9, "the resistivity over the number of defects for each 100 of all the sites, µΩ·cm": {"r²SCAN": 0.21, "PBEsol": 0.21, "LDA": 0.19}, "each element's rough share of the states at the Fermi level within the atoms' spheres, in r²SCAN, %": {"Al": 90, "Zn": 10}, "the relaxed cells, in PBEsol": {"density, g/cm³": 3.01, "the perfect crystal's density, g/cm³": 2.76, "swelling over the perfect crystal with as many sites, % by volume (unsure by 0.5 points or more)": -0.7, "the largest principal strain of any cell against the perfect crystal, at equal volumes, % (unsure by up to 2 points)": 0.5, "rms move of the atoms from their sites, Å": 0.01, "shortest and typical distance from an atom of the first element to the nearest of the second, Å": {"Zn–Zn": [2.8, 3.61], "Zn–Al": [2.78, 2.81], "Al–Al": [2.8, 2.82]}}, "the first cell": {"vectors, Å": [[4.015, -10.023, 10.028], [4.008, -7.997, -12.01], [14.051, 6.012, -0.002]], "atoms, Å": [["Al", 18.06, -3.99, -10.0], ["Al", 18.06, -6.0, -8.0], ["Al", 18.06, -8.0, -5.99], ["Al", 16.05, -12.01, -3.98], ["Al", 18.06, -10.01, -3.98], ["Al", 20.07, -8.0, -3.99], ["Al", 16.05, -14.01, -1.97], ["Al", 20.06, -10.01, -1.98], ["Al", 12.03, -5.99, -10.01], ["Al", 14.04, -3.98, -10.01], ["Al", 16.04, -1.99, -10.01], ["Al", 10.04, -10.0, -7.99], ["Al", 12.03, -7.99, -8.0], ["Al", 14.04, -5.99, -8.01], ["Al", 16.06, -3.99, -8.0], ["Al", 10.04, -12.01, -6.01], ["Al", 12.04, -10.01, -6.0], ["Al", 14.05, -8.0, -6.0], ["Al", 16.05, -6.0, -6.0], ["Al", 18.07, -4.0, -5.99], ["Al", 10.03, -14.01, -3.99], ["Al", 12.04, -12.01, -4.0], ["Al", 14.05, -10.01, -3.99], ["Al", 16.06, -8.0, -3.99], ["Al", 18.07, -5.99, -4.0], ["Al", 10.03, -16.02, -1.98], ["Al", 12.04, -14.01, -1.98], ["Al", 14.04, -12.01, -1.97], ["Al", 16.05, -10.01, -1.98], ["Al", 18.06, -8.0, -1.98], ["Al", 16.05, -12.01, 0.02], ["Al", 18.05, -10.01, 0.01], ["Al", 20.07, -8.0, 0.01], ["Al", 6.01, -8.0, -10.0], ["Al", 8.02, -5.99, -9.99], ["Al", 10.01, -3.97, -9.98], ["Al", 6.02, -10.01, -8.0], ["Al", 8.03, -8.0, -7.99], ["Al", 10.02, -6.0, -7.99], ["Al", 12.03, -3.99, -8.01], ["Al", 14.05, -1.99, -8.0], ["Al", 16.05, 0.01, -8.01], ["Al", 6.02, -12.0, -5.99], ["Al", 8.03, -10.0, -5.99], ["Al", 12.03, -6.01, -6.0], ["Al", 14.04, -4.0, -6.0], ["Al", 16.05, -1.99, -5.99], ["Al", 8.03, -12.0, -3.99], ["Al", 10.04, -10.0, -4.0], ["Al", 12.04, -8.01, -4.0], ["Al", 14.05, -6.01, -3.99], ["Al", 16.05, -4.0, -3.99], ["Al", 8.03, -14.02, -1.98], ["Al", 10.04, -12.01, -1.99], ["Al", 12.04, -10.01, -1.98], ["Al", 14.05, -8.01, -1.98], ["Al", 16.06, -6.01, -1.98], ["Al", 18.07, -4.0, -2.0], ["Al", 8.02, -16.02, 0.02], ["Al", 10.05, -14.01, 0.03], ["Al", 14.05, -10.02, 0.02], ["Al", 18.06, -6.01, 0.01], ["Al", 16.05, -10.01, 2.01], ["Al", 18.06, -8.01, 2.01], ["Al", 4.0, -8.0, -8.0], ["Al", 6.02, -6.0, -8.0], ["Al", 6.01, -8.01, -6.0], ["Al", 8.03, -6.0, -6.01], ["Al", 10.02, -3.99, -6.02], ["Al", 12.03, -1.99, -6.02], ["Al", 14.06, 0.01, -6.0], ["Al", 8.02, -8.0, -4.01], ["Al", 10.03, -6.0, -4.01], ["Al", 12.03, -4.0, -4.01], ["Al", 14.05, -1.99, -4.0], ["Al", 6.02, -12.01, -2.0], ["Al", 8.02, -10.01, -2.0], ["Al", 10.03, -8.0, -2.0], ["Al", 12.04, -6.0, -2.0], ["Al", 14.05, -4.0, -1.99], ["Al", 16.05, -1.99, -2.0], ["Al", 8.03, -12.01, 0.01], ["Al", 10.04, -10.02, 0.01], ["Al", 12.04, -8.01, 0.01], ["Al", 14.05, -6.01, 0.01], ["Al", 16.06, -4.0, 0.01], ["Al", 8.03, -14.02, 2.02], ["Al", 10.05, -12.02, 2.0], ["Al", 12.05, -10.03, 2.0], ["Al", 14.05, -8.01, 2.01], ["Al", 16.05, -6.01, 2.0], ["Al", 18.06, -4.0, 2.01], ["Al", 14.05, -10.02, 4.01], ["Al", 16.06, -8.01, 4.02], ["Al", 18.06, -6.01, 4.02], ["Al", 4.0, -6.0, -5.99], ["Al", 6.03, -4.0, -6.01], ["Al", 8.04, -2.01, -6.03], ["Al", 4.01, -8.01, -3.99], ["Al", 6.01, -6.0, -3.99], ["Al", 8.03, -3.99, -3.99], ["Al", 10.03, -2.0, -4.0], ["Al", 12.04, 0.01, -4.01], ["Al", 14.06, 2.01, -4.0], ["Al", 6.02, -8.02, -2.0], ["Al", 8.02, -6.0, -2.0], ["Al", 10.03, -4.0, -2.0], ["Al", 12.04, -2.0, -2.0], ["Al", 14.06, 0.01, -2.0], ["Al", 6.02, -10.01, 0.01], ["Al", 8.03, -8.01, 0.01], ["Al", 10.03, -6.0, 0.01], ["Al", 12.04, -4.01, 0.01], ["Al", 14.05, -1.99, 0.01], ["Al", 6.03, -12.02, 2.02], ["Al", 8.04, -10.02, 2.01], ["Al", 10.04, -8.01, 2.02], ["Al", 12.04, -6.01, 2.02], ["Al", 14.04, -4.01, 2.02], ["Al", 16.06, -2.0, 2.0], ["Al", 8.04, -12.02, 4.02], ["Al", 10.04, -10.02, 4.02], ["Al", 12.04, -8.02, 4.02], ["Al", 14.05, -6.01, 4.02], ["Al", 16.05, -4.01, 4.01], ["Al", 14.05, -8.01, 6.02], ["Al", 16.06, -6.01, 6.02], ["Al", 18.06, -4.01, 6.02], ["Al", 16.05, 2.01, -6.0], ["Al", 4.01, -4.0, -4.0], ["Al", 6.03, -1.99, -4.0], ["Al", 8.03, 0.0, -4.01], ["Al", 4.0, -6.0, -1.99], ["Al", 6.02, -3.99, -2.0], ["Al", 10.03, 0.0, -2.0], ["Al", 12.04, 2.01, -2.01], ["Al", 14.05, 4.01, -2.01], ["Al", 4.01, -8.01, 0.0], ["Al", 6.02, -6.01, 0.0], ["Al", 8.03, -3.99, 0.0], ["Al", 10.03, -2.0, 0.0], ["Al", 12.04, 0.01, 0.0], ["Al", 14.05, 2.01, 0.0], ["Al", 6.02, -8.01, 2.01], ["Al", 8.03, -6.0, 2.01], ["Al", 10.03, -4.01, 2.02], ["Al", 12.04, -2.0, 2.01], ["Al", 14.06, 0.0, 2.0], ["Al", 6.03, -10.02, 4.02], ["Al", 8.03, -8.01, 4.01], ["Al", 10.03, -6.0, 4.02], ["Al", 12.03, -4.01, 4.03], ["Al", 14.05, -2.0, 4.01], ["Al", 16.06, 0.0, 4.01], ["Al", 6.02, -12.02, 6.02], ["Al", 8.03, -10.01, 6.02], ["Al", 10.04, -8.02, 6.02], ["Al", 12.04, -6.01, 6.02], ["Al", 14.05, -4.01, 6.02], ["Al", 16.06, -2.01, 6.01], ["Al", 12.04, -8.02, 8.03], ["Al", 14.05, -6.01, 8.03], ["Al", 16.05, -4.01, 8.03], ["Al", 2.01, -4.01, -2.0], ["Al", 4.01, -2.0, -2.0], ["Al", 6.03, 0.0, -2.0], ["Al", 4.01, -4.01, 0.01], ["Al", 6.03, -2.0, 0.0], ["Al", 8.03, 0.0, 0.0], ["Al", 10.04, 2.0, 0.0], ["Al", 12.04, 4.01, 0.0], ["Al", 4.01, -6.01, 2.0], ["Al", 6.03, -4.0, 2.02], ["Al", 8.03, -2.01, 2.02], ["Al", 10.03, 0.0, 2.01], ["Al", 12.04, 2.0, 2.01], ["Al", 4.02, -8.01, 4.01], ["Al", 6.03, -6.01, 4.01], ["Al", 10.03, -2.02, 4.02], ["Al", 12.04, -0.01, 4.01], ["Al", 6.03, -8.01, 6.02], ["Al", 8.04, -6.0, 6.01], ["Al", 12.04, -2.01, 6.02], ["Al", 6.02, -10.02, 8.03], ["Al", 8.03, -8.01, 8.03], ["Al", 10.04, -6.01, 8.02], ["Al", 2.01, -2.0, 0.0], ["Al", 4.01, 0.01, 0.0], ["Al", 6.02, 2.02, 0.01], ["Al", 2.01, -4.01, 2.0], ["Al", 4.02, -2.0, 2.01], ["Al", 6.02, 0.01, 2.0], ["Al", 4.01, -4.01, 4.01], ["Al", 4.02, -6.01, 6.01], ["Al", 4.01, -8.02, 8.02], ["Al", 18.06, -1.99, -12.01], ["Zn", 18.05, -12.01, -1.99], ["Zn", 10.04, -8.0, -6.0], ["Zn", 12.05, -12.01, 0.02], ["Zn", 16.04, -8.01, 0.01], ["Zn", 14.03, -12.02, 2.01], ["Zn", 8.02, -3.99, -8.02], ["Zn", 6.02, -10.0, -4.0], ["Zn", 16.06, 0.01, -4.0], ["Zn", 16.05, 0.0, 0.0], ["Zn", 8.03, -1.99, -2.0], ["Zn", 8.03, -4.01, 4.02], ["Zn", 10.03, -4.01, 6.02]]}, "notes_on_the_results": {"doubts": ["In PBEsol and LDA a higher range of η moves the value by over 20%."]}, "run_times": ["relaxations with the learned potential PET-MAD, and not DFT, 4 runs (208 atoms): 43 to 49 s each on 4 vCPUs (AMD EPYC).", "PBEsol relaxation, in VASP, 4 runs (208 atoms): 243 to 719 s each on 32 vCPUs (AMD EPYC).", "r²SCAN single point with optical matrix elements, in VASP, 6 runs (208 atoms): 614 to 2,083 s each on 32 vCPUs (AMD EPYC, Intel Xeon).", "PBEsol single point with optical matrix elements, in VASP, 6 runs (208 atoms): 307 to 1,293 s each on 32 vCPUs (AMD EPYC, Intel Xeon).", "LDA single point with optical matrix elements, in VASP, 6 runs (208 atoms): 200 to 975 s each on 32 vCPUs (AMD EPYC, Intel Xeon)."]}